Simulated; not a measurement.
{"formula": "Ga2SbP", "space_group": "P-4m2", "property": "lattice thermal conductivity", "of": {"temperature_K": 600}, "method": {"name": "the phonons' Boltzmann equation with three-phonon, four-phonon and isotope scattering, and wave-like tunnelling between branches, on forces from r²SCAN+rVV10", "program": "The DFT code, phono3py 4.13 and FourPhonon 1.3, with our own scripts for the force constants", "known_error": "In our test of r²SCAN near 300 K on 44 crystals that are bonded in three dimensions, it lay typically 13% above single crystals' measured values and 50% above polycrystals', and one in ten was off by a factor of 2."}, "notes": ["Sb and P are ordered here on sites with like surroundings, over which a real sample may mix them at random. The conductivity is the ordered model's. Scattering by disorder is left out, so the disordered alloy's may be several times lower, above all where it mixes unlike masses.", "The conductivity is a mean over directions, for the perfect lattice as it is at 0 K, whether or not that survives to this temperature.", "The force constants were fitted to the forces in 128 randomly displaced supercells, with Born charges found by perturbation theory with r²SCAN.", "The strongest bonds set the cubic forces' share, which says little of a loosely held atom.", "The carriers' medians are weighted by the heat that each mode carries, and that of the free path needn't be the product of the other two. These medians follow whichever modes still carry the heat, so more scattering can raise them.", "Branches are counted from the lowest at each wavevector.", "The phonons' mesh has 3,757 wavevectors, and a listed mode's share of the heat is that of all its equivalent wavevectors together. The modes nearest Γ also stand for the longer waves that the mesh misses, so their shares, and those of the lowest frequencies, depend on the mesh. The four-phonon rates are sampled at random, so the lifetime and share of a mode that is scattered mostly that way can be far off.", "Tunnelling between branches is in the conductivity, and is left out of the shares of the heat and of the medians.", "The grains' walls are taken to scatter every phonon. The values by axis within one grain include tunnelling.", "Wavevectors q are in the reciprocal axes of the conventional cell.", "The values leave out spin–orbit coupling.", "The remaining notes are on the crystal's structure and ground state.", "With spin–orbit coupling a gap in r²SCAN+rVV10 is usually too narrow, so it needn't be nearer the real one than the gap without."], "caution": "The crystal's structure or ground state is in some doubt; see the notes after the results.", "values": {"conductivity_W_per_m_K": 12, "conductivity_by_axis_W_per_m_K": {"a": 13, "b": 13, "c": 10}, "isotopically_pure_conductivity_W_per_m_K": 13, "conductivity_in_100_nm_grains_W_per_m_K": 6.1, "conductivity_by_axis_within_one_100_nm_grain_W_per_m_K": {"a": 6.7, "b": 6.7, "c": 4.9}, "frequency_below_which_heat_is_carried_in_100_nm_grains_cm-1": {"50%": 64, "90%": 138}, "percent_of_heat_by_the_lowest_three_branches_in_100_nm_grains": 76, "lattice_thermal_diffusivity_mm2_per_s": 7.3, "isochoric_heat_capacity_MJ_per_m3_K": 1.69, "heat_carriers": {"median_free_path_nm": 110, "median_speed_km_per_s": 2.5, "median_lifetime_ps": 42, "percent_of_heat_capacity_that_carries_half_the_heat": 1.3}, "frequency_below_which_heat_is_carried_cm-1": {"50%": 51, "90%": 90}, "percent_of_heat_by_frequency_cm-1": {"0 to 20": 10, "20 to 40": 25, "40 to 60": 29, "60 to 80": 21, "80 to 100": 6, "100 to 120": 2, "120 to 140": 2, "over 140": 5}, "percent_of_heat_by_branch": {"1": 32, "2": 29, "3": 26, "4": 4, "5": 6, "6": 2, "7 to 12": 1}, "modes_that_carry_the_most_heat": [{"branch": 3, "at": "q = (1/17, 0, 0)", "equivalent_wavevectors": 4, "frequency_cm-1": 25, "speed_km_per_s": 5.0, "lifetime_ps": 140, "percent_of_heat": 2.6}, {"branch": 1, "at": "q = (1/17, 0, 0)", "equivalent_wavevectors": 4, "frequency_cm-1": 11, "speed_km_per_s": 2.3, "lifetime_ps": 660, "percent_of_heat": 2.6}, {"branch": 3, "at": "q = (0, 0, 1/13)", "equivalent_wavevectors": 2, "frequency_cm-1": 21, "speed_km_per_s": 4.7, "lifetime_ps": 340, "percent_of_heat": 2.4}, {"branch": 3, "at": "q = (1/17, 0, 1/13)", "equivalent_wavevectors": 8, "frequency_cm-1": 35, "speed_km_per_s": 5.2, "lifetime_ps": 73, "percent_of_heat": 2.3}, {"branch": 3, "at": "q = (1/17, 1/17, 0)", "equivalent_wavevectors": 4, "frequency_cm-1": 31, "speed_km_per_s": 4.5, "lifetime_ps": 160, "percent_of_heat": 2.0}, {"branch": 1, "at": "q = (1/17, 0, 1/13)", "equivalent_wavevectors": 8, "frequency_cm-1": 17, "speed_km_per_s": 2.5, "lifetime_ps": 230, "percent_of_heat": 1.7}, {"branch": 1, "at": "q = (1/17, 1/17, 1/13)", "equivalent_wavevectors": 8, "frequency_cm-1": 20, "speed_km_per_s": 2.6, "lifetime_ps": 230, "percent_of_heat": 1.7}, {"branch": 3, "at": "q = (1/17, 1/17, 1/13)", "equivalent_wavevectors": 8, "frequency_cm-1": 40, "speed_km_per_s": 4.7, "lifetime_ps": 67, "percent_of_heat": 1.6}], "heat_capacity_weighted_anharmonic_linewidth_percent_of_frequency": 1.7, "cubic_forces_at_classical_thermal_displacements_percent_of_harmonic": 24, "four_phonon_percent_of_heat_carrying_phonons_scattering": 22, "tunnelling_percent_of_conductivity": 1}, "structure": {"cell": {"a": 4.075, "c": 5.787}, "sites": [["Ga", "2g", 0, 0.5, 0.2761], ["Sb", "1a", 0, 0, 0], ["P", "1c", 0.5, 0.5, 0.5]], "relaxed_in": "r²SCAN+rVV10", "starting_structure": "a calculated one from the Open Quantum Materials Database"}, "ground_state": {"method": "r²SCAN+rVV10", "program": "dft", "energy_above_hull_meV_per_atom": 77, "magnetic_order": "none"}, "notes_on_the_results": {"notes": ["The conductivity would be 32% higher without four-phonon scattering, and 2% lower in the relaxation-time approximation.", "Our own correction for the longest sound waves, which phono3py's mesh samples poorly, gives 9% of the conductivity.", "By the fitted force constants, the lowest optical mode at Γ is 75 cm⁻¹, moving the atoms mostly perpendicular to c, with 65% of its kinetic energy on Ga, 21% on Sb and 14% on P; and the lowest mode of the waves that double the cell, at R, is 48 cm⁻¹, moving the atoms mostly perpendicular to c, with 65% of its kinetic energy on Sb and 35% on Ga. A mode can be low because its atoms are heavy, so these shares needn't show which atom is held most loosely.", "A separate calculation of its harmonic spectrum, by frozen waves, found no imaginary mode at its own wavevectors.", "The remaining notes are on the crystal's structure and ground state.", "In r²SCAN+rVV10, a gap as narrow as this crystal's is often half the real one, or less."]}, "run_times": {"this_property": ["Drawing of randomly displaced supercells: 2 s on 4 vCPUs (AMD EPYC).", "r²SCAN+rVV10 single point, 130 runs: from 7 s (16 atoms, 45 k-points) to 37 s (32 atoms, 80 k-points) on 16 vCPUs (AMD EPYC), summing to 32 min.", "r²SCAN+rVV10 single point, 2 runs (16 atoms, 3×3×3 k-mesh): 15 s each on 4 vCPUs (AMD EPYC).", "r²SCAN DFPT permittivity and Born charges with their ground state (4 atoms, 392 k-points, further k-points of its own for the field's response): 72 s on 4 vCPUs (AMD EPYC).", "phono3py and FourPhonon, phonon Boltzmann transport with three-phonon scattering and randomly sampled four-phonon processes, after a fit of force constants to given forces (4 atoms, 3,757 three-phonon q-points): 3.3 min on 16 vCPUs (AMD EPYC).", "Together these used 9.5 vCPU-hours."]}}